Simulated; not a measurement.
{"series": "Knocking SiCl off Si(100)-(2×1), with one Cl on each dimer atom, from atom 48", "what_changes": "the kick's angle from the normal, at one azimuth", "about": "These values are gathered from the members' own records, and the series may have further members that aren't given here. A pair of members is compared in the methods that have both. The methods disagree on it if two put it in opposite orders, each by more than any stated margin, and it's otherwise too close to tell if one is within that margin. Signs are counted likewise. A percentage is null where the mean size is within the margin. Agreement between methods doesn't show that they're right.", "quantities": [{"quantity": "the least kick that takes it off, in eV", "methods_and_checks": ["Molecular dynamics in r²SCAN in VASP, on few k-points, with each threshold found to within 3%. Where surfaces are compared, each has one site, chosen for its few bonds to the host, and beside a foreign atom if any is. It needn't be the easiest site. A group's atoms all get the same velocity, and the threshold for a recoil of just one of them could be quite different. A sample was searched again in other functionals. Three thresholds in r²SCAN were checked against electron-beam damage. A threshold's largest part is the energy to free an atom, which was checked by 24 elements' cohesive energies, without zero-point or spin–orbit terms. In r²SCAN those are a mean of 0.36 eV (6%) off, and the differences between elements 0.51 eV (25%), of which 94% have the right sign. The three thresholds meet the marks that were set beforehand, but those differences miss theirs, of 20%, so a comparison between elemental solids is rough."], "members": [{"member": "0°", "r²SCAN": 9.28}, {"member": "25°", "r²SCAN": 9.17}, {"member": "50°", "note": "SiCl₂ leaves. Its own record lists doubts.", "r²SCAN": 8.4, "PBEsol": 7.95, "RPBE": 7.26}]}, {"quantity": "the frozen removal energy, in eV", "methods_and_checks": ["In VASP, on few k-points. The energy to take the kicked atoms far away with every atom frozen, theirs and the slab's, as single points on the r²SCAN structure. The slab and the free atoms are each neutral, and each the lowest that a few starting spins led to. The other methods start from r²SCAN's electronic states, and only rVV10 has long-range dispersion. Nothing relaxes, so it's more than a desorption energy. It can't be measured."], "members": [{"member": "0°", "r²SCAN": 6.23, "r²SCAN+rVV10": 6.5, "PBEsol": 6.16, "RPBE": 5.38, "HSE06": 6.27}, {"member": "25°", "r²SCAN": 6.23, "r²SCAN+rVV10": 6.5, "PBEsol": 6.16, "RPBE": 5.38, "HSE06": 6.27}, {"member": "50°", "note": "Its own record lists doubts.", "r²SCAN": 6.23, "r²SCAN+rVV10": 6.5, "PBEsol": 6.16, "RPBE": 5.38, "HSE06": 6.27}], "agreement": {"margin": 0.1, "all methods": {"on_each_member's_sign": {"agree": 3, "disagree": 0}, "on_each_pair's_order": {"agree": 0, "disagree": 0, "too_close_to_tell": 3}}, "r²SCAN+rVV10 against r²SCAN": {"on_each_member's_sign": {"agree": 3, "disagree": 0}, "on_each_pair's_order": {"agree": 0, "disagree": 0, "too_close_to_tell": 3}, "mean_difference": 0.27, "mean_absolute_difference_as_percent_of_the_mean_size": 4.3, "mean_absolute_difference_in_changes_between_members_as_percent_of_their_mean_size": null}, "PBEsol against r²SCAN": {"on_each_member's_sign": {"agree": 3, "disagree": 0}, "on_each_pair's_order": {"agree": 0, "disagree": 0, "too_close_to_tell": 3}, "mean_difference": -0.07, "mean_absolute_difference_as_percent_of_the_mean_size": 1.1, "mean_absolute_difference_in_changes_between_members_as_percent_of_their_mean_size": null}, "RPBE against r²SCAN": {"on_each_member's_sign": {"agree": 3, "disagree": 0}, "on_each_pair's_order": {"agree": 0, "disagree": 0, "too_close_to_tell": 3}, "mean_difference": -0.85, "mean_absolute_difference_as_percent_of_the_mean_size": 13.6, "mean_absolute_difference_in_changes_between_members_as_percent_of_their_mean_size": null}, "HSE06 against r²SCAN": {"on_each_member's_sign": {"agree": 3, "disagree": 0}, "on_each_pair's_order": {"agree": 0, "disagree": 0, "too_close_to_tell": 3}, "mean_difference": 0.04, "mean_absolute_difference_as_percent_of_the_mean_size": 0.6, "mean_absolute_difference_in_changes_between_members_as_percent_of_their_mean_size": null}}}]}